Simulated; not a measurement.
{"material": "amorphous SiO₂/largely crystalline HfO₂ with an oxide layer of 75% Be and 25% Ti", "family": "dipole layers between amorphous silica and largely crystalline hafnia", "design": {"dopant": "Ti", "codopant": "Be", "share": 75}, "added_cations_1e14_per_cm2": {"Be": 5.44, "Ti": 1.81}, "method": "Learned potentials made this structure. NEP89 quenched the two films, and PET-MAD relaxed them, and then, with every mass set to 25 u, melted the middle of the stack at 5000 K, held it at 3200 K for 4.5 ps, cooled it to 1400 K in 9 ps and then to 100 K, and relaxed it. r²SCAN at 500 eV (PAW, Γ point, dipole correction) then relaxed it for up to 12 steps, towards 0.12 eV/Å. Atoms tagged 0 stayed where the potentials put them, and those tagged 2 moved as one body. The undoped stacks' and crystalline oxides' values were calculated beforehand in the DFT code, with the same PAW files. A threshold shift is the vacuum step of a blank, which is the same stack with a layer of HfO₂, less this stack's.", "check_against_measurements": "This method missed its check: for six elements, differences between mean shifts were 0.32 V off, where 0.25 was allowed and predicting no change gives 0.44. That supports a large change's direction, and not its size. The other quantities are unchecked. No measured shift was compared for Be. Measured with Ti alone, in other stacks: about +0.25 V for 1 nm of its oxide (Maeng et al., Applied Physics Letters 96, 082905, 2010).", "limits": "There is no silicon channel, gate metal or fixed charge, and the layer was put at the interface by hand. The potentials have no explicit long-range electrostatics. PET-MAD's energies favour large dipoles more than r²SCAN's do, so it probably exaggerates differences between layers. The slab's free faces can set its gap. The melt's height is fixed by an assumed volume for each oxide, which the added thickness mostly repeats.", "note": "This is one small glass. Its step scatters from glass to glass by 0.6 to 1.2 V, depending on the layer, so only the mean of many is a prediction. A state's shares are as the DFT code divides it among the atoms, and another division would give other shares.", "zero_of_the_shifts": "The blank only adds HfO₂ to HfO₂, which should shift nothing, yet its vacuum step lies 0.26 ± 0.05 V from that of the stack with no layer, for an unknown cause. So the zero of these shifts is unsure by about that much, and those from the blank were mostly more negative than the measured ones.", "threshold_shift_of_all_cells_V": {"mean": 0.125, "standard_error": 0.074, "cells": 128, "mean_from_the_stack_with_no_layer": 0.389}, "r2SCAN": {"vacuum_step_hafnia_less_silica_eV": -2.634, "slab_gap_eV": 3.087, "highest_filled_state_shares": {"O": 0.94, "Si": 0.03, "Hf": 0.01, "Ti": 0.0, "Be": 0.03}, "lowest_empty_state_shares": {"O": 0.21, "Si": 0.01, "Hf": 0.03, "Ti": 0.75, "Be": 0.0}, "threshold_shift_V": 1.867, "largest_force_left_eV_per_angstrom": 0.075, "dopants": {"Be": {"effective_coordination_number": 3.11, "oxygen_bond_angstrom": 1.568, "share_of_its_oxygens_on_Si": 0.38, "share_of_its_oxygens_on_Hf": 0.5}, "Ti": {"effective_coordination_number": 4.36, "oxygen_bond_angstrom": 1.873, "share_of_its_oxygens_on_Si": 0.38, "share_of_its_oxygens_on_Hf": 0.62}}, "Si_O_Si_bridges": 43, "oxygens_on_one_Si": 10, "O_O_bonds": 0}, "structure_from_the_learned_potentials": {"cell_angstrom": [10.5, 10.5, 28.0], "elements": "O Si Si O O Si Si O O Si O O O O O O Si Si O O O O O Si O O O O O Si O O Si Si Si O O O O O Si O Si O O Si O Si O O O O O O Si Si Si O Si O Si O O O O O Si Si Si O O O O O Hf O O O O O Hf O Hf O Hf O O O O Hf O O O O O Hf O Hf Hf O Hf O O Hf Hf O O O O Hf O O Hf O O Hf Hf O Hf Hf O Hf Hf O O O Hf O O O O Hf O Hf O O Hf Hf O O O O O O O O Ti O Be O Be O O O O Be Be Be Be O Ti O", "tags": "100010010110110111110011000011111010011100101100100110011100101100100111222212212121221211222221122221211212112212211212111111212112211222111111111111111111111111", "positions_angstrom": [[0.73, 3.262, 10.565], [0.858, 0.258, 6.577], [0.683, 7.931, 6.23], [0.767, 7.976, 7.86], [6.851, 3.483, 13.715], [5.648, 7.048, 6.484], [1.409, 3.101, 6.642], [2.758, 5.546, 13.009], [6.904, 7.275, 5.432], [3.249, 1.704, 11.888], [9.041, 7.705, 11.17], [8.52, 2.298, 8.105], [4.821, 1.9, 12.512], [5.787, 10.091, 12.005], [2.857, 6.079, 7.949], [2.848, 0.171, 12.347], [1.955, 6.65, 12.229], [5.349, 3.402, 13.112], [6.99, 6.087, 11.14], [2.003, 9.162, 10.145], [10.346, 3.455, 6.384], [1.143, 9.414, 5.696], [2.454, 2.871, 12.592], [9.504, 9.24, 11.106], [4.306, 6.373, 5.828], [8.108, 4.556, 6.883], [7.948, 8.412, 7.516], [8.141, 2.042, 5.632], [8.268, 10.222, 11.396], [7.68, 2.587, 9.5], [9.525, 5.149, 11.18], [1.935, 6.425, 10.58], [5.426, 6.061, 11.499], [8.178, 8.204, 5.896], [6.775, 10.427, 10.774], [1.36, 10.481, 8.1], [1.685, 6.778, 5.702], [2.95, 1.767, 10.298], [6.459, 9.394, 9.542], [2.525, 8.164, 12.492], [8.206, 0.493, 6.185], [6.148, 6.028, 7.632], [9.904, 3.611, 11.393], [6.993, 0.261, 7.28], [0.488, 6.705, 12.878], [1.903, 9.437, 11.75], [1.627, 2.932, 8.23], [8.802, 3.104, 6.708], [9.953, 9.474, 9.572], [5.395, 8.51, 7.213], [6.852, 3.969, 9.134], [8.686, 2.754, 10.76], [4.531, 6.369, 10.157], [9.749, 0.4, 6.7], [2.838, 5.842, 6.355], [2.088, 3.048, 9.746], [8.502, 6.275, 10.667], [5.156, 4.485, 11.951], [6.639, 9.308, 7.949], [1.596, 1.596, 6.009], [10.068, 6.444, 14.163], [2.412, 4.269, 6.07], [5.14, 7.111, 12.647], [6.7, 1.4, 10.04], [9.667, 7.594, 5.706], [8.064, 9.692, 5.191], [3.105, 5.849, 9.576], [0.899, 9.18, 8.951], [7.376, 5.182, 8.201], [8.433, 6.085, 9.04], [10.163, 3.27, 12.975], [3.127, 4.259, 9.817], [4.507, 6.537, 20.998], [4.177, 8.286, 22.809], [3.029, 10.037, 22.383], [6.986, 4.787, 22.763], [5.915, 6.63, 17.158], [9.43, 8.29, 22.806], [7.029, 10.04, 20.803], [0.11, 3.114, 17.174], [0.365, 1.287, 21.277], [8.555, 9.964, 17.006], [5.622, 4.786, 21.284], [8.661, 5.949, 13.649], [3.032, 3.037, 22.381], [1.734, 4.792, 22.759], [3.035, 4.579, 18.429], [7.035, 6.531, 20.801], [9.58, 1.736, 15.207], [7.281, 9.97, 18.667], [4.505, 3.037, 20.99], [4.503, 10.04, 20.998], [9.756, 6.541, 20.993], [1.732, 1.287, 22.749], [9.43, 4.792, 22.809], [1.815, 10.173, 18.641], [8.388, 4.151, 15.512], [8.285, 6.537, 22.386], [5.62, 1.289, 21.288], [9.428, 1.283, 22.805], [8.283, 3.038, 22.391], [3.521, 9.819, 17.713], [1.779, 3.041, 20.797], [1.606, 3.12, 18.67], [1.859, 6.442, 18.663], [7.035, 3.038, 20.805], [2.903, 1.625, 18.283], [9.755, 3.041, 21.001], [0.524, 1.296, 19.102], [9.617, 1.166, 17.33], [9.749, 10.037, 20.988], [6.988, 8.287, 22.755], [9.616, 4.945, 17.029], [1.779, 10.034, 20.796], [1.784, 6.537, 20.796], [6.969, 2.954, 18.649], [7.205, 6.561, 18.701], [4.174, 1.292, 22.809], [5.258, 10.402, 13.887], [3.032, 6.536, 22.384], [6.405, 6.059, 14.717], [4.613, 1.116, 17.341], [4.794, 8.319, 17.072], [0.352, 6.53, 17.362], [0.531, 4.798, 19.175], [0.537, 10.091, 17.104], [0.37, 4.791, 21.282], [10.048, 7.774, 15.133], [1.736, 8.289, 22.753], [8.215, 4.633, 18.483], [0.938, 8.34, 19.092], [8.283, 10.036, 22.385], [6.986, 1.291, 22.764], [9.809, 8.311, 17.024], [5.854, 8.292, 19.088], [4.176, 4.783, 22.804], [0.369, 8.291, 21.278], [5.618, 8.288, 21.285], [8.323, 6.615, 16.793], [5.802, 1.2, 19.145], [8.457, 8.192, 18.781], [8.377, 1.268, 18.951], [5.949, 10.073, 17.127], [3.225, 7.235, 17.556], [4.141, 1.137, 15.296], [5.757, 4.796, 19.189], [7.81, 2.325, 15.052], [0.297, 9.63, 12.044], [2.98, 4.132, 13.273], [6.822, 0.853, 14.449], [3.364, 2.453, 14.89], [7.599, 2.111, 16.841], [5.131, 8.572, 14.944], [5.203, 3.104, 17.494], [4.189, 3.649, 14.258], [4.561, 4.301, 18.274], [6.948, 6.407, 16.047], [7.586, 5.055, 14.252], [5.535, 7.174, 14.075], [0.216, 5.14, 15.098], [0.232, 3.241, 14.705], [1.868, 2.758, 15.131]]}, "structure_after_r2SCAN": {"cell_angstrom": [10.5, 10.5, 28.0], "elements": "O Si Si O O Si Si O O Si O O O O O O Si Si O O O O O Si O O O O O Si O O Si Si Si O O O O O Si O Si O O Si O Si O O O O O O Si Si Si O Si O Si O O O O O Si Si Si O O O O O Hf O O O O O Hf O Hf O Hf O O O O Hf O O O O O Hf O Hf Hf O Hf O O Hf Hf O O O O Hf O O Hf O O Hf Hf O Hf Hf O Hf Hf O O O Hf O O O O Hf O Hf O O Hf Hf O O O O O O O O Ti O Be O Be O O O O Be Be Be Be O Ti O", "tags": "100010010110110111110011000011111010011100101100100110011100101100100111222212212121221211222221122221211212112212211212111111212112211222111111111111111111111111", "positions_angstrom": [[0.727, 3.307, 10.64], [0.858, 0.258, 6.577], [0.683, 7.931, 6.23], [0.767, 7.976, 7.86], [6.691, 3.451, 13.488], [5.648, 7.048, 6.484], [1.409, 3.101, 6.642], [2.536, 5.4, 12.927], [6.904, 7.275, 5.432], [3.168, 1.596, 11.861], [8.994, 7.731, 11.149], [8.52, 2.298, 8.105], [4.721, 1.941, 12.305], [5.713, 10.096, 11.936], [2.857, 6.079, 7.949], [2.906, 0.025, 12.306], [1.775, 6.568, 12.201], [5.166, 3.426, 12.964], [6.924, 6.11, 11.069], [1.998, 9.105, 10.145], [10.346, 3.455, 6.384], [1.143, 9.414, 5.696], [2.321, 2.542, 12.847], [9.467, 9.265, 11.085], [4.306, 6.373, 5.828], [8.108, 4.556, 6.883], [7.948, 8.412, 7.516], [8.141, 2.042, 5.632], [8.235, 10.248, 11.39], [7.664, 2.582, 9.48], [9.478, 5.164, 11.13], [1.839, 6.398, 10.552], [5.353, 6.11, 11.38], [8.178, 8.204, 5.896], [6.745, 10.439, 10.748], [1.36, 10.481, 8.1], [1.685, 6.778, 5.702], [2.794, 1.747, 10.319], [6.47, 9.379, 9.539], [2.384, 8.057, 12.523], [8.206, 0.493, 6.185], [6.148, 6.028, 7.632], [9.843, 3.634, 11.384], [6.993, 0.261, 7.28], [0.328, 6.668, 12.891], [1.857, 9.344, 11.741], [1.627, 2.932, 8.23], [8.802, 3.104, 6.708], [9.953, 9.502, 9.568], [5.395, 8.51, 7.213], [6.852, 3.969, 9.134], [8.676, 2.736, 10.735], [4.469, 6.406, 10.044], [9.749, 0.4, 6.7], [2.838, 5.842, 6.355], [2.026, 3.07, 9.745], [8.453, 6.301, 10.639], [5.016, 4.565, 11.858], [6.639, 9.308, 7.949], [1.596, 1.596, 6.009], [9.798, 6.4, 14.094], [2.412, 4.269, 6.07], [4.997, 7.206, 12.465], [6.673, 1.405, 10.012], [9.667, 7.594, 5.706], [8.064, 9.692, 5.191], [3.04, 5.845, 9.558], [0.899, 9.18, 8.951], [7.376, 5.182, 8.201], [8.426, 6.106, 9.017], [10.048, 3.299, 12.97], [3.087, 4.256, 9.848], [3.87, 6.473, 20.766], [3.54, 8.222, 22.577], [2.392, 9.972, 22.151], [6.349, 4.723, 22.53], [5.381, 6.548, 16.906], [8.793, 8.225, 22.574], [6.392, 9.976, 20.571], [-0.392, 3.05, 16.973], [-0.272, 1.223, 21.044], [8.011, 9.91, 16.844], [4.985, 4.722, 21.052], [8.43, 5.894, 13.495], [2.395, 2.972, 22.148], [1.097, 4.728, 22.527], [2.464, 4.523, 18.212], [6.398, 6.467, 20.569], [9.186, 1.665, 15.06], [6.698, 9.933, 18.456], [3.868, 2.973, 20.758], [3.866, 9.975, 20.766], [9.119, 6.476, 20.761], [1.095, 1.223, 22.517], [8.792, 4.728, 22.577], [1.266, 10.124, 18.405], [8.044, 4.118, 15.373], [7.648, 6.473, 22.154], [4.983, 1.225, 21.056], [8.79, 1.218, 22.572], [7.646, 2.974, 22.159], [2.924, 9.765, 17.375], [1.142, 2.977, 20.564], [1.081, 3.044, 18.44], [1.318, 6.37, 18.465], [6.398, 2.973, 20.573], [2.354, 1.526, 18.134], [9.118, 2.977, 20.769], [-0.059, 1.235, 18.885], [9.061, 1.11, 17.16], [9.112, 9.973, 20.756], [6.351, 8.222, 22.523], [9.105, 4.897, 16.95], [1.142, 9.97, 20.564], [1.147, 6.472, 20.564], [6.376, 2.889, 18.42], [6.622, 6.499, 18.486], [3.537, 1.227, 22.577], [4.95, 10.274, 13.742], [2.394, 6.472, 22.152], [6.105, 5.966, 14.496], [4.024, 1.054, 17.064], [4.259, 8.252, 16.872], [-0.191, 6.492, 17.23], [-0.066, 4.706, 18.947], [-0.002, 10.061, 16.892], [-0.267, 4.727, 21.05], [9.665, 7.745, 15.033], [1.099, 8.225, 22.521], [7.62, 4.586, 18.329], [0.325, 8.303, 18.858], [7.646, 9.972, 22.153], [6.348, 1.227, 22.532], [9.304, 8.277, 16.898], [5.228, 8.23, 18.848], [3.539, 4.718, 22.572], [-0.268, 8.226, 21.046], [4.98, 8.224, 21.052], [7.819, 6.567, 16.642], [5.195, 1.138, 18.908], [7.845, 8.145, 18.625], [7.78, 1.211, 18.778], [5.386, 10.036, 16.905], [2.692, 7.188, 17.414], [3.707, 1.003, 14.999], [5.135, 4.746, 18.962], [7.451, 2.276, 14.858], [0.273, 9.636, 12.028], [2.774, 4.026, 13.283], [6.448, 0.817, 14.374], [2.94, 2.312, 14.488], [7.143, 2.132, 16.664], [4.799, 8.457, 14.788], [4.622, 3.036, 17.256], [4.036, 3.579, 14.147], [3.988, 4.251, 18.004], [6.485, 6.34, 15.863], [7.351, 5.008, 14.099], [5.27, 7.133, 13.913], [-0.119, 5.124, 15.081], [-0.07, 3.225, 14.743], [1.598, 2.823, 15.183]]}, "run_times": ["melt and quench of 2 cells with the learned potential PET-MAD, 64 runs (162 atoms): 3,351 to 7,059 s each on 4 vCPUs (AMD EPYC).", "r²SCAN relaxation, 128 runs (162 atoms): 124 to 1,234 s each on 16 vCPUs (AMD EPYC, Intel Xeon).", "HSE06 single point, 4 runs (162 atoms): 381 to 1,154 s each on 16 vCPUs (AMD EPYC, Intel Xeon)."]}